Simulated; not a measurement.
{"formula": "Bi3PtO7", "space_group": "C222_1", "property": "Bader charges", "method": {"name": "r²SCAN, with Bader's analysis of the density", "program": "our DFT code", "known_error": "In our tests on over 100 crystals, our DFT code's and VASP's mean charges of an element differed by 0.01 e in the median, and by about 0.3 e at most, in perchlorates, where our DFT code's match a calculation with all the electrons."}, "notes": ["Sites are numbered by element in the order of the structure's list, and are given only where an element's atoms differ by 0.05 e or more.", "A Bader charge is not an oxidation state: in a salt it's usually smaller, and in an alloy it also counts how the atoms share the space.", "Our own script averages the atoms' charges, and gives any maximum of the density on a bond between two like atoms of a non-metal or metalloid to those atoms.", "Electrons between the atoms, as in an electride, count as an atom's unless the density has a maximum there.", "The values leave out spin–orbit coupling."], "structure": {"cell": {"a": 7.78, "b": 10.632, "c": 7.522}, "sites": [["Bi", "4a", 0.024, 0, 0], ["Bi", "8c", 0.2353, 0.2652, 0.755], ["Pt", "4a", 0.4988, 0, 0], ["O", "4b", 0, 0.1359, 0.25], ["O", "4b", 0, 0.5662, 0.25], ["O", "4b", 0, 0.858, 0.25], ["O", "8c", 0.1859, 0.3731, 0.03], ["O", "8c", 0.1977, 0.3782, 0.4722]], "relaxed_in": "r²SCAN", "starting_structure": "a calculated one from the Alexandria database"}, "values": {"mean_charges_e": {"Bi": 2.03, "Pt": 1.72, "O": -1.11}, "charges_of_unlike_sites_e": {"Bi1": 1.95, "Bi2": 2.07, "O1": -1.26, "O2": -0.96, "O3": -1.25, "O4": -1.07, "O5": -1.09}, "mean_basin_volumes_Å3": {"Bi": 17.1, "Pt": 12.9, "O": 13.1}}, "ground_state": {"method": "r²SCAN", "program": "our DFT code", "energy_above_hull_meV_per_atom": 50, "magnetic_order": "none"}, "notes_on_the_results": {"notes": ["The remaining notes are on the crystal's structure and ground state.", "The ground state's Fermi level lies about 0.4 eV below a gap of about 0.7 eV, with 2 holes between them for every 22 atoms."]}, "run_times": {"this_property": ["Our DFT code, r²SCAN single point with Bader charges (22 atoms, 300 k-points): 24 s on 16 vCPUs (AMD EPYC)."]}}